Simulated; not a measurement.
{"formula": "C12H24Cl4CuN6O8S2", "space_group": "P-1", "property": "effective masses", "method": {"name": "r²SCAN+rVV10 without spin–orbit coupling or phonons, as the bare bands' conductivity masses, averaged over each edge's carriers at 300 K", "program": "The DFT code and BoltzTraP2 26.3.1"}, "notes": ["A carrier's mass is the harmonic mean over directions.", "The distance to the next band is the least at one k-point, among the states within 0.1 eV of the edge.", "A density-of-states mass is that of one band with both spins which would hold as many carriers.", "The moments are held in their order, which a real crystal may have lost at 300 K. Another order, even of nearly the same energy, can halve or double a heavy mass.", "Values are capped at 50 mₑ. A heavier mass is only rough, and the interpolation's noise can make it far too light.", "Coordinates of k are in the reciprocal axes of the conventional cell.", "The remaining notes are on the crystal's structure and ground state.", "Without a U, the gap in r²SCAN+rVV10 of a compound with moments on an open d shell can be several times too narrow.", "r²SCAN+rVV10 can choose the wrong magnetic order, or give one to a crystal that really has none."], "caution": "Some of these results are doubtful; see the notes after them.", "structure": {"cell": {"a": 7.261, "b": 7.187, "c": 12.534, "alpha": 97.1, "beta": 93.88, "gamma": 118.1}, "sites": [["N", "2i", 0.1009, 0.2879, 0.9526], ["N", "2i", 0.3055, 0.0899, 0.0464], ["N", "2i", 0.3734, 0.1925, 0.3215], ["H", "2i", -0.0094, 0.297, 0.902], ["H", "2i", 0.0425, 0.3375, 0.1926], ["H", "2i", 0.1394, 0.8896, 0.7978], ["H", "2i", 0.1414, 0.4002, 0.0207], ["H", "2i", 0.1176, 0.1898, 0.4632], ["H", "2i", 0.2328, 0.3332, 0.9155], ["H", "2i", 0.1868, 0.6806, 0.3705], ["H", "2i", 0.2425, 0.1914, 0.2866], ["H", "2i", 0.3394, 0.0017, 0.0939], ["H", "2i", 0.3759, 0.2444, 0.0872], ["H", "2i", 0.374, 0.0907, 0.9778], ["H", "2i", 0.4916, 0.2203, 0.2774], ["Cu", "1a", 0, 0, 0], ["C", "2i", 0.2701, 0.2169, 0.4987], ["C", "2i", 0.3149, 0.2421, 0.6099], ["C", "2i", 0.3392, 0.7085, 0.4064], ["C", "2i", 0.3836, 0.7337, 0.5176], ["C", "2i", 0.4192, 0.2257, 0.4307], ["C", "2i", 0.49, 0.7214, 0.3401], ["O", "2i", -0.0075, 0.8112, 0.8085], ["O", "2i", 0.2037, 0.6284, 0.1781], ["O", "2i", 0.444, 0.0827, 0.8271], ["O", "2i", 0.4863, 0.5485, 0.1427], ["S", "2i", 0.4315, 0.7022, 0.1993], ["Cl", "2i", 0.1163, 0.22, 0.6852], ["Cl", "2i", 0.192, 0.7145, 0.5977]], "relaxed_in": "r²SCAN+rVV10", "starting_structure": "a measured one from the Crystallography Open Database"}, "values": {"electron_mass_mₑ": 10, "electron_masses_by_direction_mₑ": {"at 9° from [110]": 4.0, "at 9° from [1−10]": 28, "normal to the ab plane": "over 50"}, "electron_density_of_states_mass_mₑ": 5.9, "effective_density_of_conduction_states_at_300_K_per_cm3": 3.6e+20, "conduction_bottom_at": "zone-boundary point k = (0, 0.5, −0.5)", "distance_to_the_next_conduction_band_of_its_spin_eV": 1.59, "distance_to_the_conduction_bottom_of_the_other_spin_eV": 1.68, "hole_mass_mₑ": 6.8, "hole_masses_by_direction_mₑ": {"along b": 2.3, "at 14° from the normal to the bc plane": "over 50", "at 6° from the normal to the ab plane": "over 50"}, "hole_density_of_states_mass_mₑ": 9.1, "effective_density_of_valence_states_at_300_K_per_cm3": 6.9e+20, "valence_top_at": "zone-boundary point k = (0, 0, 0.5)", "distance_to_the_next_valence_band_of_its_spin_eV": 0.09, "distance_to_the_valence_top_of_the_other_spin_eV": 0.0}, "ground_state": {"method": "r²SCAN+rVV10", "program": "dft", "energy_above_hull_meV_per_atom": 207, "magnetic_order": "ferromagnetic", "kind_of_order_is_decided_in_this_method": false}, "notes_on_the_results": {"notes": ["Electrons, whose edge lies at the zone-boundary point k = (0, 0.5, −0.5): 3.99 mₑ at 9° from [110], 27.8 at 9° from [1−10] and 8000 normal to the ab plane, with a harmonic mean of 10.5. Their density-of-states mass, that of one band with both spins which would hold as many carriers as all their valleys do, is 5.91 mₑ. At the edge's own wavevector, the next band of its spin lies 1.76 eV higher. Among the states within 0.1 eV of the edge, that vertical distance falls to about 1.59 eV. The other spin's edge lies about 1.68 eV higher.", "Holes, whose edge lies at the zone-boundary point k = (0, 0, 0.5): 2.28 mₑ along b, 620 at 14° from the normal to the bc plane and 860 at 6° from the normal to the ab plane, with a harmonic mean of 6.80. Their density-of-states mass, that of one band with both spins which would hold as many carriers as all their valleys do, is 9.11 mₑ. At the edge's own wavevector, the next band of its spin lies 0.26 eV lower. Among the states within 0.1 eV of the edge, that vertical distance falls to about 0.09 eV. The other spin's edge lies at about the same level.", "The gap of these bands, 1.69 eV, is well under HSE06's, 3.19, but HSE06 can overstate the gaps of such compounds, so either may be the nearer.", "The remaining notes are on the crystal's structure and ground state.", "Its volume ends 5% smaller than in the measured structure from which it began. The calculation leaves out thermal and zero-point expansion.", "The magnetic order is undecided, since the lowest states are too close to rank with confidence. The spins lie 7.2 Å or more apart and hardly couple, so they would be paramagnetic at all but the lowest temperatures.", "The gap depends on the order: in r²SCAN+rVV10 and on the same k-points, another state, with opposed spins and no net moment, has a gap that is 0.06 eV wider."], "on_the_method": {"known_error": "We have no test on magnets or on crystals of molecules or on bands as narrow as its electrons' and holes', whose masses depend strongly on the functional, and whose real carriers often hop as small polarons."}}, "run_times": {"this_property": ["r²SCAN+rVV10 single point with band energies, 4 runs (57 atoms, 96 k-points, spin-polarised): from 66 s (bands at 56 k-points) to 3.9 min (bands at 320 k-points) on 16 vCPUs, summing to 9.1 min.", "BoltzTraP2, band interpolation and Boltzmann transport (57 atoms, 6 bands, 317 irreducible k-points): 3 s on 4 vCPUs (AMD EPYC).", "Together these used 2.4 vCPU-hours."]}}